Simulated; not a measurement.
{"formula": "GeSi2As3", "space_group": "C2/m", "property": "Seebeck coefficient against doping and temperature", "of": {"carriers": "electrons"}, "method": {"name": "Boltzmann equation at a constant relaxation time, on r²SCAN's bands with spin–orbit coupling and without rVV10", "program": "The DFT code and BoltzTraP2 26.3.1", "known_error": "In our tests on 18 doped crystals with gaps under 1 eV in r²SCAN, it missed 76 measured coefficients by 24 μV/K in the median, and nine in ten by under 100. Our checks add no k-points between the lines that a note describes, so a value can occasionally be off by several times what they show, above all where many bands cross near an edge, as in a supercell."}, "notes": ["Each mass is that of one parabolic band with as many electrons and the same conductivity or Seebeck coefficient. Those are of the electrons alone, and count the undoped crystal's own among them.", "The values without an axis are for grains of all orientations side by side. In so low a symmetry the axes are the conductivity's principal ones, which are found anew at each doping and temperature.", "While one sign of carrier conducts, the coefficient depends on how the relaxation time changes with energy, and not on its length. The second set of values has scattering in proportion to the density of states, which in doped crystals missed measurements by more, nearly always falling short, and sometimes had the wrong sign.", "The highest power factor is sought among the dopings of 10¹⁷ to 10²¹ per cm³ that give the coefficient the carriers' own sign, and leave the Fermi level within 0.5 eV of the gap.", "Doping only moves the Fermi level in the static crystal's bands, which is crude at 10²¹ per cm³. Phonon drag and polarons are left out, and whether the crystal can be so doped or so heated isn't calculated."], "caution": "Some of these results are doubtful; see the notes after them.", "structure": {"cell": {"a": 16.132, "b": 3.707, "c": 9.63, "beta": 105.05}, "sites": [["Ge", "4i", 0.0682, 0, 0.0923], ["Si", "4i", 0.262, 0, 0.7066], ["Si", "4i", 0.3683, 0, 0.582], ["As", "4i", 0.0388, 0, 0.3325], ["As", "4i", 0.3344, 0, 0.3269], ["As", "4i", 0.3426, 0, 0.9507]], "relaxed_in": "r²SCAN+rVV10", "starting_structure": "a calculated one from the Open Quantum Materials Database"}, "values": {"net_doping_per_cm3": [1e+18, 1e+19, 1e+20, 1e+21], "seebeck_coefficient_microvolt_per_K": {"300 K": [-487, -292, -119, -34], "600 K": [-580, -383, -196, -67], "900 K": [-491, -440, -250, -101]}, "seebeck_coefficient_with_scattering_by_density_of_states_microvolt_per_K": {"300 K": [-436, -243, -80, 0], "600 K": [-523, -326, -141, -14], "900 K": [-431, -374, -185, -35]}, "seebeck_coefficient_by_axis_microvolt_per_K": {"best conducting": {"300 K": [-485, -290, -117, -24], "600 K": [-574, -376, -188, -46], "900 K": [-582, -426, -233, -124]}, "second": {"300 K": [-485, -290, -119, -43], "600 K": [-583, -386, -201, -85], "900 K": [-518, -453, -265, -70]}, "third": {"300 K": [-507, -311, -134, -39], "600 K": [-601, -405, -215, -79], "900 K": [-170, -456, -273, -122]}}, "conductivity_over_relaxation_time_1e18_per_ohm_m_s": {"300 K": [0.069, 0.69, 6.7, 49], "600 K": [0.064, 0.64, 6.1, 46], "900 K": [0.074, 0.58, 5.6, 44]}, "conductivity_over_relaxation_time_by_axis_1e18_per_ohm_m_s": {"best conducting": {"300 K": [0.11, 1.1, 11, 67], "600 K": [0.1, 1.0, 9.7, 62], "900 K": [0.1, 0.88, 8.4, 57]}, "second": {"300 K": [0.075, 0.75, 7.1, 59], "600 K": [0.069, 0.69, 6.7, 58], "900 K": [0.082, 0.65, 6.3, 55]}, "third": {"300 K": [0.019, 0.19, 2.1, 20], "600 K": [0.02, 0.2, 2.1, 20], "900 K": [0.036, 0.21, 2.0, 19]}}, "undoped_seebeck_coefficient_microvolt_per_K": {"600 K": -144, "900 K": -102}, "undoped_seebeck_coefficient_with_scattering_by_density_of_states_microvolt_per_K": {"600 K": -235, "900 K": -60}, "undoped_seebeck_coefficient_by_axis_microvolt_per_K": {"best conducting": {"600 K": 15, "900 K": 88}, "second": {"600 K": -209, "900 K": -151}, "third": {"600 K": -322, "900 K": -346}}, "undoped_conductivity_over_relaxation_time_1e18_per_ohm_m_s": {"600 K": 0.0014, "900 K": 0.044}, "undoped_conductivity_over_relaxation_time_by_axis_1e18_per_ohm_m_s": {"best conducting": {"600 K": 0.0017, "900 K": 0.053}, "second": {"600 K": 0.0014, "900 K": 0.047}, "third": {"600 K": 0.001, "900 K": 0.032}}, "undoped_carriers_of_each_sign_per_cm3": {"600 K": 1.2e+16, "900 K": 4.3e+17}, "fermi_level_above_the_conduction_band_bottom_eV": {"300 K": [-0.08, -0.02, 0.07, 0.31], "600 K": [-0.22, -0.1, 0.04, 0.3], "900 K": [-0.37, -0.2, -0.01, 0.28]}, "conductivity_mass_in_electron_masses": {"300 K": [0.41, 0.41, 0.42, 0.58], "600 K": [0.44, 0.44, 0.46, 0.61], "900 K": [0.49, 0.49, 0.51, 0.64]}, "seebeck_mass_in_electron_masses": {"300 K": [0.95, 0.95, 0.96, 1.1], "600 K": [0.98, 0.98, 1.0, 1.1], "900 K": [1.0, 1.0, 1.1, 1.2]}, "highest_power_factor_over_relaxation_time_1e10_W_per_m_K2_s": {"300 K": 9.6, "600 K": 26, "900 K": 46}, "doping_at_that_power_factor_per_cm3": {"300 K": 8e+19, "600 K": 2e+20, "900 K": 5e+20}, "seebeck_coefficient_at_that_power_factor_microvolt_per_K": {"300 K": -134, "600 K": -137, "900 K": -132}, "gap_of_these_bands_eV": 0.92}, "ground_state": {"method": "r²SCAN+rVV10", "program": "dft", "energy_above_hull_meV_per_atom": 0, "magnetic_order": "none"}, "notes_on_the_results": {"notes": ["The undoped crystal's own electrons and holes change the coefficient by 10 μV/K or more up to 10¹⁸ per cm³ at 900 K, and the second set's often at heavier doping and lower temperature too. Those values hang on the gap, and on giving electrons and holes the same relaxation time. r²SCAN usually makes a gap too narrow. HSE06 gives these bands a gap of 1.24 eV.", "The bands have a gap of 0.92 eV, against a gap of 0.93 eV without spin–orbit coupling.", "Within 0.3 eV of their bottom, the conduction bands have minima at a point near k = (0.99, 0.45, −0.5) (2 valleys), at a point near k = (0.52, 0, 0.23) (2 valleys, 0.18 eV higher) and at a point near k = (0, 0.33, 0.5) (2 valleys, 0.30 eV higher). Here k is in the reciprocal axes of the conventional cell. Valleys with a barrier of under 15 meV between them count as one. Where two bands cross, the interpolation can make the crossing look like a valley.", "The sums count the calculated bands' states within 1.2 eV of the band edges, with BoltzTraP2's limit on the Fermi function's argument (fd._FD_XMAX) set to 60. For the second set, our script finds the mean squared velocity at each energy in bins of 0.005 meV, on up to eight randomly shifted k-meshes.", "BoltzTraP2 interpolated the bands from 1,154 k-points that symmetry leaves distinct, and misses further points near the edges by about 1 meV. The crystal's lattice planes lie up to 9.3 Å apart, so each k-point near a band edge was put on a line of 12 across the zone, at right angles to those planes. As a check, the sums were repeated with lines of half as many, and with a Fourier series that is smoother from one line to the next, each time with other random shifts. That changes the given tables of Seebeck coefficients and conductivities by 3% or less, with a coefficient's size taken as at least 86 μV/K and at most 500.", "The undoped values hang on the gap, and the coefficient above all on the assumption that electrons and holes have the same relaxation time. At 600 K they hold only for a perfect crystal, since a real one's defects can outnumber so few carriers. At 300 K so few carriers cross the gap that they aren't given.", "The remaining notes are on the crystal's structure and ground state.", "At its size, the gap in r²SCAN+rVV10 is typically 20 to 40% too narrow, by our tests, and can be under half the real one."]}, "run_times": {"this_property": ["r²SCAN single point, 2 runs (12 atoms): 7 s (36 k-points) and 13 s (144 k-points) on 4 vCPUs (AMD EPYC).", "r²SCAN single point with band energies (12 atoms, 36 k-points, bands at 90 k-points): 5 s on 16 vCPUs (AMD EPYC).", "r²SCAN single point with band energies, 2 runs (12 atoms, 36 k-points): 13 s (bands at 32 k-points) and 16 s (bands at 45 k-points) on 4 vCPUs (AMD EPYC).", "r²SCAN+SOC single point with band energies, 3 runs (12 atoms, 36 k-points): from 25 s (bands at 43 k-points) to 52 s (bands at 210 k-points) on 16 vCPUs, summing to 2.0 min.", "r²SCAN+SOC single point with band energies, 3 runs (12 atoms, 36 k-points): from 51 s (bands at 230 k-points) to 2.2 min (bands at 229 k-points) on 16 vCPUs (Intel Xeon), summing to 5.0 min.", "BoltzTraP2, band interpolation and Boltzmann transport, 3 runs (12 atoms, 9 bands): from 11 s (977 irreducible k-points) to 13 s (1,154 irreducible k-points) on 4 vCPUs (AMD EPYC), summing to 35 s.", "BoltzTraP2, band interpolation and search for valleys (12 atoms, 9 bands, 472 irreducible k-points): 3 s on 4 vCPUs (AMD EPYC).", "Together these used 2.0 vCPU-hours."]}}